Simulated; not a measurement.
{"formula": "RbBeTiSe3", "space_group": "P2_1/m", "property": "electric field gradients and quadrupole couplings", "method": {"name": "r²SCAN+rVV10", "program": "dft", "known_error": "In our tests on 74 crystals, none a known magnet or with a U, 83 quadrupole couplings lay typically 10% from the measured ones, but small ones can be far off, and in four salts with nearly degenerate d orbitals Fe's Mössbauer splittings were mostly 1.6 to 3 times too large."}, "notes": ["The gradients are for atoms at rest. Vzz is the tensor's principal value of largest size. A coupling is the size of eQVzz/h, for the isotope's tabulated quadrupole moment Q (Stone, IAEA, INDC(NDS)-0833, 2021). A site's number counts its element's sites in the structure's order.", "The gradients are those of the magnetic state, whose order, uneven filling of the orbitals or slight distortion can give a site a gradient or an asymmetry that the structure's symmetry forbids. Where it makes a site's atoms differ, the largest is given. An NQR line leaves out the hyperfine field of that order, which would split it.", "The remaining notes are on the crystal's structure and ground state.", "r²SCAN+rVV10 can give a metal moments that are too large, or that the real one lacks, and can choose the wrong order."], "caution": "Some of these results are doubtful; see the notes after them.", "values": {"sites": {"Rb": {"Vzz_1e21_V_per_m2": -3.93, "asymmetry": 0.96, "isotope": "87Rb", "quadrupole_coupling_size_MHz": 12.7, "highest_NQR_line_MHz": 7.25}, "Be": {"Vzz_1e21_V_per_m2": -0.15, "asymmetry": 0.25, "isotope": "9Be", "quadrupole_coupling_size_MHz": 0.188, "highest_NQR_line_MHz": 0.095}, "Ti": {"Vzz_1e21_V_per_m2": -1.93, "asymmetry": 0.2, "Vzz_axis": "along c", "isotope": "49Ti", "quadrupole_coupling_size_MHz": 11.5, "highest_NQR_line_MHz": 2.46}, "Se1": {"Vzz_1e21_V_per_m2": -0.95, "asymmetry": 0.89}, "Se2": {"Vzz_1e21_V_per_m2": -1.24, "asymmetry": 0.99}, "Se3": {"Vzz_1e21_V_per_m2": -6.52, "asymmetry": 0.01}}}, "structure": {"cell": {"a": 9.122, "b": 3.729, "c": 9.365, "beta": 113.92}, "sites": [["Rb", "2e", 0.2049, 0.25, 0.2415], ["Be", "2e", 0.0823, 0.25, 0.6045], ["Ti", "2e", 0.6477, 0.25, 0.1239], ["Se", "2e", 0.1399, 0.25, 0.8565], ["Se", "2e", 0.5232, 0.25, 0.8293], ["Se", "2e", 0.8121, 0.25, 0.4569]], "relaxed_in": "r²SCAN+rVV10", "starting_structure": "a calculated one from the Alexandria database"}, "ground_state": {"method": "r²SCAN+rVV10", "program": "dft", "energy_above_hull_meV_per_atom": 8, "magnetic_order": "ferromagnetic", "kind_of_order_is_decided_in_this_method": false}, "notes_on_the_results": {"notes": ["At Rb, Be, Se1, Se2 and Se3, a coarser mesh of k-points may change the gradient by up to a quarter, or by 0.04 × 10²¹ V/m² where it is small.", "Where the asymmetry is near 1, Vzz's sign and axis say little.", "The remaining notes are on the crystal's structure and ground state.", "The magnetic order is undecided, since the lowest states are too close to rank with confidence.", "The ground state's bands, in r²SCAN+rVV10, touch or overlap only slightly, and that functional can close a real gap."]}, "run_times": {"this_property": ["r²SCAN+rVV10 single point with electric field gradients, 2 runs (12 atoms, spin-polarised): 56 s (330 k-points) and 89 s (660 k-points) on 16 vCPUs (Intel Xeon)."]}}